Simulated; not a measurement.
{"series": "Cr on Pb's site in different crystals", "what_changes": "the host, in order of its band gap", "about": "These values are gathered from the members' own records, and the series may have further members that aren't given here. A pair of members is compared in the methods that have both. The methods disagree on it if two put it in opposite orders, each by more than any stated margin, and it's otherwise too close to tell if one is within that margin. Signs are counted likewise. A percentage is null where the mean size is within the margin. Agreement between methods doesn't show that they're right.", "quantities": [{"quantity": "the donor level, at which it stops being positive, in eV below the conduction-band bottom", "methods_and_checks": ["Each member is one guest atom in a supercell at one k-point, corrected for the cell's size, and usually by a larger cell in r²SCAN, which in narrow gaps has four. With VASP its structures were searched for in PBEsol and relaxed in r²SCAN, with rVV10 where that is named. The hybrids HSE06 and DD-RSH-CAM, in our DFT code, start mainly from those and from each other's, and r²SCAN's levels are set against HSE06's band edges, so the three aren't independent. Spin–orbit coupling is left out. Where an element has several sites, members may be on different ones. A value that isn't settled is left out, and the members' own records have further doubts. On 104 measured levels r²SCAN was 14% of the gap off on average, which passed our mark. It missed on 3d metals on a site and in Ge. On 105 measured levels HSE06 was 13% of the gap off on average, which passed our mark. It missed on 3d metals on a site, on interstitials and in Ge. On 98 measured levels DD-RSH-CAM was 16% of the gap off on average, which passed our mark. It missed on 3d metals on a site, on interstitials, in Ge, on single acceptors, on interstitial hydrogen and on 3d metals. The tests of the method as it's run here weren't blind: the calculation, and our rules for which values count, were refined after results on those cases had been seen, though nothing was fitted to them. In earlier blind tests against measurement, all three passed our mark on hydrogen and missed it on single donors, and r²SCAN passed it on 3d metals and missed it on single acceptors. A level in the gap is never negative, so the tally of signs says nothing here."], "members": [{"member": "PbS (Fm-3m)", "note": "None is counted, though there may be one, in DD-RSH-CAM.", "r²SCAN+rVV10": 0.23, "HSE06": 0.53}, {"member": "PbTiO3 (P4mm)", "note": "It isn't settled in HSE06 and DD-RSH-CAM.", "r²SCAN": 1.5}, {"member": "Pb2ZrTiO6 (R3m)", "note": "It isn't settled in DD-RSH-CAM.", "r²SCAN": 1.72, "HSE06": 2.05}, {"member": "PbZrO3 (Pbam)", "note": "It isn't settled in HSE06 and DD-RSH-CAM. The host is probably unstable at 0 K. It has no larger supercell.", "r²SCAN": 1.41}]}, {"quantity": "the acceptor level, at which it turns negative, in eV above the valence-band top", "methods_and_checks": ["Each member is one guest atom in a supercell at one k-point, corrected for the cell's size, and usually by a larger cell in r²SCAN, which in narrow gaps has four. With VASP its structures were searched for in PBEsol and relaxed in r²SCAN, with rVV10 where that is named. The hybrids HSE06 and DD-RSH-CAM, in our DFT code, start mainly from those and from each other's, and r²SCAN's levels are set against HSE06's band edges, so the three aren't independent. Spin–orbit coupling is left out. Where an element has several sites, members may be on different ones. A value that isn't settled is left out, and the members' own records have further doubts. On 104 measured levels r²SCAN was 14% of the gap off on average, which passed our mark. It missed on 3d metals on a site and in Ge. On 105 measured levels HSE06 was 13% of the gap off on average, which passed our mark. It missed on 3d metals on a site, on interstitials and in Ge. On 98 measured levels DD-RSH-CAM was 16% of the gap off on average, which passed our mark. It missed on 3d metals on a site, on interstitials, in Ge, on single acceptors, on interstitial hydrogen and on 3d metals. The tests of the method as it's run here weren't blind: the calculation, and our rules for which values count, were refined after results on those cases had been seen, though nothing was fitted to them. In earlier blind tests against measurement, all three passed our mark on hydrogen and missed it on single donors, and r²SCAN passed it on 3d metals and missed it on single acceptors. A level in the gap is never negative, so the tally of signs says nothing here."], "members": [{"member": "PbS (Fm-3m)", "note": "None is counted, though there may be one, in each method."}, {"member": "PbTiO3 (P4mm)", "note": "None is counted, though there may be one, in r²SCAN. It isn't settled in HSE06 and DD-RSH-CAM."}, {"member": "Pb2ZrTiO6 (R3m)", "note": "It isn't settled in DD-RSH-CAM.", "r²SCAN": 3.28, "HSE06": 3.06}, {"member": "PbZrO3 (Pbam)", "note": "It is (0/−2) in r²SCAN. It isn't settled in HSE06 and DD-RSH-CAM. The host is probably unstable at 0 K. It has no larger supercell.", "r²SCAN": 3.52}]}, {"quantity": "formation energy from the elements at 0 K, with the Fermi level in mid-gap, in eV", "methods_and_checks": ["The guest comes from its element at 0 K, and any atom that it replaces returns to its own, so no compound limits their chemical potentials. The Fermi level is in the middle of HSE06's gap, and each method has its own lowest charge there. The elements have r²SCAN's structures and magnetic orders in each method, but for weak moments and moves worth under 0.05 eV, and any change that r²SCAN found in a larger supercell is added in each. Unless it's noted otherwise, the r²SCAN and rev-vdW-DF2 values are VASP's, shifted by our DFT code's difference from it on single points in r²SCAN. The HSE06 value comes from the same code and supercells as its levels, with no dispersion forces. The rev-vdW-DF2 value comes from single points in VASP on r²SCAN's structures and spins, at each charge within 0.5 eV of the lowest in r²SCAN. HSE06's and rev-vdW-DF2's formation energies haven't been checked against measurements."], "members": [{"member": "PbS (Fm-3m)", "note": "The charge in mid-gap is +1 in r²SCAN+rVV10, 0 in HSE06, +1 in rev-vdW-DF2. HSE06's value rests on elemental Cr, and a hybrid is poorly suited to a magnetic metal.", "r²SCAN+rVV10": 0.19, "HSE06": -0.33, "rev-vdW-DF2": 0.64}, {"member": "PbTiO3 (P4mm)", "note": "The charge in mid-gap is +1 in r²SCAN, 0 in rev-vdW-DF2.", "r²SCAN": -0.38, "rev-vdW-DF2": 0.27}, {"member": "Pb2ZrTiO6 (R3m)", "note": "The charge in mid-gap is +1 in r²SCAN, 0 in HSE06, +1 in rev-vdW-DF2. HSE06's value rests on elemental Cr, and a hybrid is poorly suited to a magnetic metal.", "r²SCAN": -0.46, "HSE06": -1.0, "rev-vdW-DF2": 0.21}, {"member": "PbZrO3 (Pbam)", "note": "The host is probably unstable at 0 K. It has no larger supercell.", "r²SCAN": -0.77, "rev-vdW-DF2": 0.05}], "agreement": {"margin": 0.1, "all methods": {"on_each_member's_sign": {"agree": 0, "disagree": 3, "too_close_to_tell": 1}, "on_each_pair's_order": {"agree": 3, "disagree": 0, "too_close_to_tell": 1}}, "r²SCAN against rev-vdW-DF2": {"on_each_member's_sign": {"agree": 0, "disagree": 2, "too_close_to_tell": 1}, "on_each_pair's_order": {"agree": 2, "disagree": 0, "too_close_to_tell": 1}, "mean_difference": -0.713, "mean_absolute_difference_as_percent_of_the_mean_size": 403.8, "mean_absolute_difference_in_changes_between_members_as_percent_of_their_mean_size": 77.3}, "HSE06 against rev-vdW-DF2": {"on_each_member's_sign": {"agree": 0, "disagree": 2}, "on_each_pair's_order": {"agree": 1, "disagree": 0}, "mean_difference": -1.09, "mean_absolute_difference_as_percent_of_the_mean_size": 256.5, "mean_absolute_difference_in_changes_between_members_as_percent_of_their_mean_size": 55.8}}}]}